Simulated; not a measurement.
{"formula": "CsTmZnTe3", "space_group": "Cmcm", "property": "lattice thermal conductivity", "of": {"temperature_K": 600}, "method": {"name": "the phonons' Boltzmann equation with three-phonon, four-phonon and isotope scattering, and wave-like tunnelling between branches, on forces from r²SCAN+rVV10", "program": "Our DFT code, phono3py 4.13 and FourPhonon 1.3, with our own scripts for the force constants", "known_error": "In our tests near 300 K, some in PBEsol, crystals that were too anharmonic for this method or had imaginary modes came out at 0.3 to 4 times the measured value."}, "notes": ["An element's sites are numbered in the order in which the structure lists them.", "Wavevectors q are in the reciprocal axes of the conventional cell. After ≡ comes the shortest equivalent one.", "Our tests of these vibrations against measurement had no crystal with a partly filled 4f shell in the core.", "The values leave out spin–orbit coupling.", "The remaining notes are on the crystal's structure and ground state.", "Tm is calculated as trivalent, with its 4f electrons held in the core, so their moment and levels are left out. Its PAW file is pslibrary's, regenerated with an added f projector that was set by agreement with VASP.", "Tm's empty 4f level may really lie below the conduction band, and narrow the gap.", "The gap in r²SCAN+rVV10 is typically 20 to 30% too narrow, by our tests.", "With spin–orbit coupling a gap in r²SCAN+rVV10 is usually too narrow, so it needn't be nearer the real one than the gap without.", "The ground state's values with spin–orbit coupling are our DFT code's without it, plus the changes that VASP finds in r²SCAN, since our DFT code can't add it with our PAW files that hold 4f electrons in the core."], "caution": "Some of these results are doubtful; see the notes after them.", "values": {"conductivity_W_per_m_K": null}, "structure": {"cell": {"a": 4.346, "b": 16.742, "c": 11.509}, "sites": [["Cs", "4c", 0, 0.2549, 0.25], ["Tm", "4a", 0, 0, 0], ["Zn", "4c", 0, 0.5401, 0.25], ["Te", "4c", 0, 0.9419, 0.25], ["Te", "8f", 0, 0.3784, 0.5547]], "relaxed_in": "r²SCAN+rVV10", "starting_structure": "a measured one from the Crystallography Open Database"}, "ground_state": {"method": "r²SCAN+rVV10", "program": "our DFT code", "energy_above_hull_meV_per_atom": 0, "magnetic_order_without_4f_moments": "none"}, "notes_on_the_results": {"notes": ["The conductivity isn't settled, since in displacements as large as thermal motion's at 600 K the cubic forces are 30.9% of the harmonic ones, and we trust force constants of the lattice at rest only up to 30%. Its phonons' widths are on average 4.9% of their frequencies. The fitted force constants give no imaginary phonon.", "The solution itself came to 0.61 W/(m K), as a mean over directions. That and the figures below may be far off, and count as no values. In our tests, crystals that were too anharmonic mostly came out at 0.4 to 0.9 times their measured conductivities, but CuI at 4 times. The force constants were fitted to the forces in 118 randomly displaced supercells, with Born charges found by perturbation theory in our DFT code with r²SCAN.", "By direction, the solution came to 0.95 W/(m K) along a, 0.27 along b and 0.62 along c.", "The heat capacity is 1.18 MJ/(m³ K). In displacements as large as classical thermal motion's, the cubic forces are 31% of the harmonic ones. The strongest bonds set that figure, which says little of a loosely held atom. Over all the modes, most of which carry little heat, the phonons' widths are on average 4.9% of their frequencies. Four-phonon collisions make 19% of the scattering of those that carry the heat.", "Half of the heat is carried by phonons below 32 cm⁻¹, and nine tenths below 79, in a spectrum that reaches 199. Half is carried by free paths of over 7.9 nm, in modes that hold 2.1% of the heat capacity. Half is carried by phonons that are faster than 1.4 km/s, and half by those that live longer than 5.6 ps. These medians follow whichever modes still carry the heat, so more scattering can raise them. Those figures are of the mean over directions. In the worst one, half of the heat is carried by modes that hold 0.52% of the heat capacity, and the carriers' velocities have a median component that way of 0.74 km/s, and their lifetimes a median of 7.2 ps. In the best, those are 1.5%, 1.2 km/s and 5.7 ps.", "By frequency, in steps of 20 cm⁻¹ from zero, the shares of the heat are 27, 39, 16, 8, 3 and 2%, with 4% above 120. By branch, counted from the lowest at each wavevector, the first 6 carry 16, 20, 21, 8, 8 and 1%, and the other 30 together 25%.", "These are the 8 modes with the largest shares of the heat on this mesh of 750 wavevectors, each with its number of equivalent wavevectors, its frequency, speed and lifetime, and their joint share: branch 3 at q = (1/15, 0, 0), ×2, 16 cm⁻¹, 3.0 km/s, 42 ps, 3.8%; branch 2 at q = (1/15, 0, 1/5), ×4, 16 cm⁻¹, 1.9 km/s, 25 ps, 1.6%; branch 2 at q = (0, 0, 1/5), ×2, 10 cm⁻¹, 1.7 km/s, 43 ps, 1.5%; branch 3 at q = (0, 0, 1/5), ×2, 19 cm⁻¹, 2.9 km/s, 15 ps, 1.4%; branch 3 at q = (1/15, 1/5, 0), ×4, 18 cm⁻¹, 2.8 km/s, 11 ps, 1.4%; branch 2 at q = (1/15, 1/5, 1/5), ×8, 17 cm⁻¹, 1.9 km/s, 13 ps, 1.4%; branch 2 at q = (1/15, 0, 0), ×2, 9 cm⁻¹, 1.7 km/s, 46 ps, 1.4%; branch 3 at q = (1/15, 1/5, 1/5), ×8, 24 cm⁻¹, 2.6 km/s, 6.3 ps, 1.3%. The modes nearest Γ also stand for the longer waves that the mesh misses, so their shares, and those of the lowest frequencies, depend on the mesh. The four-phonon rates are sampled at random, so the lifetime and share of a mode that is scattered mostly that way can be far off.", "It would be 23% higher without four-phonon scattering, the same with one isotope of each element, and 1% lower by relaxation times, which treat every collision as resisting the flow. Tunnelling between modes gives 17% of it, or 0.10 W/(m K), which is left out of the shares of the heat above. Our own correction for the longest sound waves, which phono3py's mesh samples poorly, gives 8% of the conductivity. In grains of 100 nm, whose walls scatter every phonon, it is 0.54 W/(m K), or 89% as much. That includes 0.10 W/(m K) of tunnelling, which was calculated again with the walls' scattering added to the modes' widths. Of the heat in those grains, tunnelling aside, half is carried below 35 cm⁻¹ and nine tenths below 84, and the lowest three branches carry 52%. With tunnelling, the conductivity within such a grain is 0.82 W/(m K) along a, 0.24 along b and 0.56 along c. Tunnelling isn't calculated again for the mean values without four-phonon scattering and with one isotope of each element, but is held at 0.10 W/(m K).", "By the fitted force constants, the lowest optical mode at Γ is 30 cm⁻¹, with 39% of its kinetic energy on Te (28% on Te2 and 11% on Te1), 31% on Tm and 30% on Cs; and the lowest mode of the waves that double the cell, at the zone-boundary point q = (1, 0, 0) ≡ (0, 1, 0), is 17 cm⁻¹, moving the atoms mostly along c, with 54% of its kinetic energy on Te (29% on Te2 and 25% on Te1) and 33% on Tm. Under 40 cm⁻¹ the fit can be off by tens of cm⁻¹, and can hide a weak instability. A mode can be low because its atoms are heavy, so these shares needn't show which atom is held most loosely.", "At 600 K its phonons are strongly damped. Heat then also shifts their frequencies, which is left out, and can change the value by a third or more. The 4f levels of Tm, which scatter phonons and hold heat in a real crystal, are left out.", "A separate calculation of its harmonic spectrum, by frozen waves, found no imaginary mode at its own wavevectors.", "The remaining notes are on the crystal's structure and ground state.", "The ground state's band edges weren't searched for again with spin–orbit coupling, so its gap with that may be too wide."]}, "run_times": {"this_property": ["Drawing of randomly displaced supercells: 1 s on 4 vCPUs (AMD EPYC).", "Our DFT code, r²SCAN+rVV10 single point, 122 runs: from 11 s (36 atoms, 8 k-points) to 49 s (60 atoms, 12 k-points) on 16 vCPUs, summing to 43 min.", "Our DFT code, r²SCAN DFPT permittivity and Born charges with their ground state (12 atoms, 48 k-points, 768-point k-mesh for the field's response in a reduced basis): 4.7 min on 16 vCPUs (AMD EPYC).", "phono3py and FourPhonon, phonon Boltzmann transport with three-phonon scattering and randomly sampled four-phonon processes, after a fit of force constants to given forces (12 atoms, 750 three-phonon q-points): 3.9 min on 16 vCPUs (AMD EPYC).", "Together these used 14 vCPU-hours."]}}